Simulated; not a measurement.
{"formula": "Rb3Tl2US6", "space_group": "C2/m", "property": "relaxed structure and formation energy", "method": {"name": "r²SCAN+rVV10", "program": "dft", "known_error": "On compounds of Pa to Cm in our tests, with or without rVV10, it missed over 50 measured formation enthalpies by 0.07 to 0.08 eV per atom and 147 volumes by 2.2% on average. Its competing phases and elements may have used any of our builds. Put on one zero, their energies agreed within 0.13 meV per atom in nine of ten, but about one magnetic run in fifty ended in another state."}, "notes": ["A learned potential took the relaxation's first steps, and DFT finished it. No distortion of lower symmetry was looked for, except any that an order of spins or orbitals brings, so the crystal may be unstable against one.", "The values with spin–orbit coupling rest on a further run, with no atom moved and the spins started along c. All the others leave it out. With Pa to Cm we haven't tested the coupling's effect on the formation energy against measurement, and it can differ much between functionals and between programs.", "The hull is built from a list of measured and predicted phases of these elements, in the same method. Most of those were relaxed by a learned potential and then loosely by DFT, which in a few left the potential's cell as it was.", "In our tests the cohesive energies of Th to Cm missed by up to 1 eV per atom.", "Without spin–orbit coupling, which lowers free atoms of Tl, Pb, Bi and Po, the cohesive energy is too high.", "A label such as Rb1 counts that element's sites, in the structure's order.", "The formation energy is relative to bcc Rb, hcp Tl, α-U and orthorhombic S₈.", "Our list of phases has no other structure of this formula, so none was compared.", "A partly filled 5f shell has several states in r²SCAN, and a calculation can end in one that is up to 0.1 eV per atom above the lowest, with another gap and another ranking of the magnetic orders.", "The moments on uranium are the spins alone, without the orbital moment, which opposes the spin and is usually as large or larger. The real moments on uranium, and their order, may be quite different, or they may vanish.", "Uranium has no stable isotope, so this crystal is radioactive."], "caution": "Some of these results are doubtful; see the notes after them.", "structure": {"cell": {"a": 7.384, "b": 12.66, "c": 7.751, "beta": 107.84}, "sites": [["Rb", "2a", 0, 0, 0], ["Rb", "4g", 0, 0.3169, 0], ["Tl", "4h", 0, 0.1634, 0.5], ["U", "2d", 0, 0.5, 0.5], ["S", "4i", 0.2825, 0, 0.7061], ["S", "8j", 0.2107, 0.3542, 0.6964]], "relaxed_in": "r²SCAN+rVV10", "before_relaxation": {"source": "a calculated one from the Alexandria database", "space_group": "C2/m", "cell": {"a": 7.514, "b": 12.938, "c": 7.879, "beta": 108.36}, "sites": [["Rb", "2a", 0, 0, 0], ["Rb", "4g", 0, 0.3209, 0], ["Tl", "4h", 0, 0.1646, 0.5], ["U", "2d", 0, 0.5, 0.5], ["S", "4i", 0.287, 0, 0.7018], ["S", "8j", 0.2081, 0.3572, 0.6971]]}}, "values": {"formation_energy_eV_per_atom": -1.138, "energy_above_hull_meV_per_atom": 60, "cohesive_energy_eV_per_atom": 3.78, "band_gap_eV": 0.0, "states_at_fermi_level_per_eV_per_atom": 0.24, "unenhanced_sommerfeld_coefficient_mJ_per_K2_per_mol_of_atoms": 0.57, "density_g_per_cm3": 5.28, "volume_Å3_per_atom": 28.74, "magnetic_order": "ferromagnetic", "kind_of_order_is_decided_in_this_method": false, "net_moment_μB_per_formula_unit": 0.92, "formation_energy_with_spin_orbit_eV_per_atom": -1.131, "band_gap_with_spin_orbit_eV": 0.0, "states_at_fermi_level_with_spin_orbit_per_eV_per_atom": 0.31, "dimensions_of_bonding": 3, "is_polar": false, "nearest_neighbours_Å": {"U–S": 2.59, "Tl–S": 2.99, "Rb–S": 3.23}, "neighbours": {"Rb1": "6 S (4 at 3.23 and 2 at 3.53 Å) [RbS₆ octahedron, angles 70 to 110°]", "Rb2": "6 S (2 at 3.23, 2 at 3.30 and 2 at 3.42 Å) [RbS₆ octahedron, angles 69 to 105°]", "Tl": "6 S (2 at 2.99 and 4 at 3.02 Å) [TlS₆ octahedron, angles 74 to 100°]", "U": "6 S at 2.59 Å [US₆ octahedron]", "S1": "1 U at 2.59 Å, 2 Tl at 3.02 Å and 3 Rb (2 at 3.30 and 1 at 3.53 Å)", "S2": "1 U at 2.59 Å, 2 Tl at 2.99 and 3.02 Å and 3 Rb (2 at 3.23 and 1 at 3.42 Å)"}, "lowest_mixture_of_other_formulas": [{"formula": "RbTlS2", "space_group": "C2/c", "share_of_atoms": 0.37, "formation_energy_eV_per_atom": -0.799, "structure_is_from": "the Materials Project"}, {"formula": "Rb3US4", "space_group": "P2/c", "share_of_atoms": 0.37, "formation_energy_eV_per_atom": -1.603, "structure_is_from": "Alexandria"}, {"formula": "Tl4US4", "space_group": "C2/m", "share_of_atoms": 0.167, "formation_energy_eV_per_atom": -0.938, "structure_is_from": "Alexandria"}, {"formula": "RbUS3", "space_group": "Pm-3m", "share_of_atoms": 0.093, "formation_energy_eV_per_atom": -1.635, "structure_is_from": "Alexandria"}], "energy_above_that_mixture_meV_per_atom": 60}, "notes_on_the_results": {"notes": ["The states at the Fermi level are averaged over about 0.1 eV. Its bands overlap so little that this average may be what gives it most of them, so they and the Sommerfeld coefficient are only rough.", "Another state ties with parallel spins, which are shown by convention.", "Through its 6 S, Tl shares edges with 3 Tl and 3 U. Through its 6 S, U shares edges with 6 Tl. That count leaves out Rb.", "The magnetic order is undecided, since the lowest states are too close to rank with confidence. DFT often gives a metal weak moments that the real one lacks, so this one's may not be real.", "It has no gap, as the valence and conduction bands overlap, by at least 0.09 eV. r²SCAN puts the filled 5f levels of uranium too high and the empty ones too low, which can close a gap, and then makes its magnetic order unreliable.", "With spin–orbit coupling it has no gap, as the valence and conduction bands, of both spins together, overlap by at least 0.12 eV. Without it there is none, as they overlap by at least 0.09 eV. The two overlaps come from different k-points, so a change in them needn't all be the coupling's."]}, "run_times": {"relaxation_and_ground_state": ["The learned potential PET-OMat, first guess at the structure, which DFT may not use (12 atoms): 12 s on 4 vCPUs (AMD EPYC).", "r²SCAN+rVV10 single point (12 atoms, 3×3×3 k-mesh, spin-polarised): 10 s on 4 vCPUs (AMD EPYC).", "r²SCAN+rVV10 single point, 13 runs (light settings): from 7 s (12 atoms, 100 k-points) to 38 s (48 atoms, 32 k-points, spin-polarised) on 16 vCPUs, summing to 4.4 min.", "r²SCAN+rVV10 relaxation, 4 runs (spin-polarised): from 97 s (12 atoms, 256 k-points, 2 steps) to 4.8 min (12 atoms, 5×5×5 k-mesh, 9 steps) on 16 vCPUs (Intel Xeon), summing to 13 min.", "r²SCAN+rVV10 single point with band energies, 4 runs (12 atoms, 294 k-points, spin-polarised): from 42 s (bands at 35 k-points) to 55 s (bands at 215 k-points) on 16 vCPUs (Intel Xeon), summing to 3.2 min.", "r²SCAN+rVV10 single point with density of states (12 atoms, 63 k-points, 504-point k-mesh for the density of states, spin-polarised): 47 s on 16 vCPUs (Intel Xeon).", "r²SCAN+rVV10+SOC single point with density of states (12 atoms, 63 k-points, 504-point k-mesh for the density of states): 3.8 min on 16 vCPUs (Intel Xeon).", "r²SCAN+rVV10+SOC single point with band energies (12 atoms, 63 k-points, bands at 19 k-points): 39 s on 16 vCPUs (Intel Xeon).", "Together these used 6.8 vCPU-hours."]}}